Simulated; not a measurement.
{"title": "A matched pair for the selective deposition of Mo: Mo(CO)₆, with no inhibitor, on Mo(110) and on chlorinated HfO₂", "precursor": "Mo(CO)₆ [hexacarbonylmolybdenum]", "co-reactant": "H₂ [hydrogen]", "series": ["Selective deposition: each precursor, with no inhibitor, on two surfaces. The first is bare Mo(110), and the second is chlorinated monoclinic HfO₂(-111), with 2.3 terminal Cl and 6.9 bridging Cl per nm²", "Selective deposition: Mo(CO)₆ [hexacarbonylmolybdenum], with no inhibitor, on two surfaces. The first is bare Mo(110), and the second is each member in turn"], "method": "Plane-wave PAW DFT, on periodic slabs. Learned potentials quenched any glass and proposed the poses and paths, and r²SCAN+rVV10 refined the lowest, so it gives the structures, bond lengths and charges. The other functionals' energies are single points on those structures, with hybrids only where the slab has a gap. A lower pose or path may exist, and only a few sorts of first reaction were searched.", "known_errors": "Such calculations failed our test of whether they predict a measured selectivity. A kinetic rule, which we fixed beforehand, turned their energies into a call of growth on one surface, on the other, or with no selectivity. It was right for 22 of 50 published cases (44%), where always saying “no selectivity” is right for 25. Of the 25 selective cases it got 6 and had 3 backwards, and it called 9 of the other 25 selective. Where all the functionals agreed it was right for 19 of 38. On 24 further cases it got 11, as does that same guess. This tests the slabs, the energies and that rule together, and says nothing of any one energy's accuracy. The simpler comparisons of rates that are given here weren't tested themselves, and neither they nor the methods' agreement should be read as a forecast of whether or where a film grows. Each surface is one small, ideal patch, which is taken to stay as it is. A rate is that of the most reactive site that was found, however scarce, so a face with few such sites can seem as reactive as one with many. Steps, grain boundaries, dirt, later reactions, the precursor's decomposition in the gas and the growth of nuclei are left out, so a ratio of first steps' rates isn't a film's selectivity. This method's transition states missed our check against measurements: r²SCAN+rVV10 put 18 of 19, mostly of small molecules on silicon and metals, lower against the gas than experiments do, and was off by 0.38 eV on average (76% of their mean size, or 3.7 decades in a rate at 250 °C), and rev-vdW-DF2 by 0.30 eV (59%). A second check judged r²SCAN+rVV10's mean errors by pass marks that we fixed beforehand. Its measurements are mostly of small molecules, and its desorptions mostly of weakly bound ones, near 200 K. The 55 free-energy barriers to desorption from metals were 22% off, mostly too high, which passes, but is no better than guessing one value for all (rev-vdW-DF2 was 30% off, mostly too low, and misses). Without Au and Ag r²SCAN+rVV10's error is 32%, which would miss. The 31 on bare oxides and graphite were 18% off, which passes (rev-vdW-DF2 was 29% off, and misses). The 20 prefactors of desorption were 1.5 decades off, mostly too high, which only just passes, but is no better than guessing one value for all. The 16 free-energy barriers to a first reaction on metals were 26% off, mostly too low, which misses (rev-vdW-DF2 was 26% off, mostly too low, and misses). The 14 free-energy barriers to a layer's decomposition on metals were 51% off, mostly too high, which misses, and is no better than guessing one value for all (rev-vdW-DF2 was 50% off, and misses). The worst was four times too high, in a perfect layer that left its fragments no free site, and 3 more layers gave no value. The 10 chances that a precursor reacts at a collision were 4.2 decades off, too high in 8, which misses, and is no better than guessing one value for all (rev-vdW-DF2 was 4.0 decades off, too high in 8, and misses). About half of those references are our estimates from the dose that saturates a face, whereas the calculation is for its best site. The 12 chances that H₂ or CH₄ reacts at a collision with a metal were 1.6 decades off, too high in 12, which passes (rev-vdW-DF2 was 1.0 decades off, too high in 10, and passes). The 43 full layers' densities were 27% off, which misses. On metals the outcome was right for 42 of 43 molecules that react on heating, and 18 of 27 that leave whole, which misses. Another 5 of its slowest cases hadn't ended. No rate was checked for a precursor of Mo, Ru or Hf, on a native oxide, or for any precursor on a layer.", "definitions": "Energies are electronic ones, in eV, with no zero-point term. A binding energy, a top and a reaction energy count from the surface and the molecule apart, and are negative where they lie lower. A reaction's top is its highest saddle, or what stands in for one, and its products may lie higher still. Its barrier is that top above the whole molecule's bound state, as it's given. No barrier was searched between that state and the gas or a path's start, so the desorption barrier is taken as the binding's size. A reaction's values are those of the site where its path was followed, and its product may lie lower at another. A table of the fastest reaction's rates takes each method's own fastest at each temperature. A star marks what is bound to the surface, and ·H a molecule or ligand that has taken up a hydrogen.", "rates": {"about": "Rates are by transition-state theory, from each named method's energies on r²SCAN+rVV10's structures, with a value for each temperature. The spread is the range of the methods' logarithms. rev-vdW-DF2 and optB88-vdW are close kin, so their agreement shows little. Gases are ideal, with their translation, rigid rotation, symmetry number and spin. Calculated vibrations are r²SCAN+rVV10's harmonic ones, of the whole molecule and of the surface's light atoms that it engages. A small imaginary one counts as real, and any under 50 cm⁻¹ is raised to that. Every site is taken to cover 0.2 nm², to match the calculated one, to ignore its neighbours and to trap each molecule that strikes it while it's empty. Desorption follows from that by detailed balance. “At once” marks a constant over kT/h, about 10¹³ s⁻¹, where this theory fails and no spread is given. A reaction's rate is how fast an unreacted site is converted for good, if that were its only reaction. A product can fall back until its by-product leaves, or until a further step uses it up, which is assumed to take a second. Only the time that a site spends unreacted is counted, so a rate can exceed that step's. An H atom that splits off an arriving molecule on a metal is assumed not to return. The rate includes the wait for a molecule, so it can't exceed the collisions, and methods that all reach that limit may still differ on the barrier. Tunnelling, other conformers and a weakly bound molecule's free gliding are left out, so the spread isn't the whole error. These are single steps on an ideal face, and not rates of growth.", "celsius": [150, 250, 350], "pressures_Pa": {"precursor": 10, "co-reactant": 100}}, "surfaces": {"Mo(110)": {"is": "bare Mo(110)", "work_function_eV": {"r²SCAN+rVV10": 4.74}}, "chlorinated HfO₂": {"is": "chlorinated monoclinic HfO₂(-111), with 2.3 terminal Cl and 6.9 bridging Cl per nm²", "note": "Its Cl are crowded, as close as about 3 Å, so taking one off also releases strain.", "slab's_band_edges_from_the_vacuum_eV": {"r²SCAN+rVV10": {"highest_filled": -7.85, "lowest_empty": -4.2}, "HSE06-D3(BJ)": {"highest_filled": -8.45, "lowest_empty": -3.81}}}}, "precursor_on_the_clean_surfaces": {"Mo(110)": {"cell": "1.12 nm², 64 atoms before the gas, 3×3 k-points and 540 eV", "doubts": ["Some of these results are doubtful; see the notes after them."], "whole_molecule": {"held_by": "9 bonds between its C and the face's Mo, 4 bonds between its Mo and the face's Mo and 5 bonds between its O and the face's Mo", "shortest_distances_Å": {"its C to the face's Mo": 2.02, "its Mo to the face's Mo": 2.69, "its O to the face's Mo": 2.12}, "its_most_stretched_bond": "Mo–C, by 22%", "bader_charge_of_the_bound_molecule_e": -3.18, "binding_energy_eV": {"r²SCAN+rVV10": -5.35, "rev-vdW-DF2": -4.77, "optB88-vdW": -4.51, "spread": "0.84 eV (16%)"}, "vibrations": "calculated", "desorption": {"log10_prefactor_per_second_at_250_C": 20.0, "log10_rate_constant_per_second": {"r²SCAN+rVV10": [-44.3, -32.0, -23.7], "rev-vdW-DF2": [-37.4, -26.4, -19.0], "optB88-vdW": [-34.3, -23.9, -16.9], "spread": [10.0, 8.1, 6.8]}}}, "fastest_reaction_by_r²SCAN+rVV10_at_250_C": {"equation": "Mo(CO)₆ → Mo(CO)₅* + CO*", "doubts": ["Some of these results are doubtful; see the notes after them."], "sort": "scission of its Mo–CO bond", "lengths_at_its_top_Å": {"Mo–C, parting": 2.7}, "bader_charge_of_the_gas's_atoms_at_its_end_e": -3.06, "barrier_eV": {"r²SCAN+rVV10": 0.04, "rev-vdW-DF2": 0.15, "optB88-vdW": 0.19, "spread": "0.15 eV"}, "top_eV": {"r²SCAN+rVV10": -5.31, "rev-vdW-DF2": -4.62, "optB88-vdW": -4.32, "spread": "0.99 eV (19%)"}, "reaction_energy_eV": {"r²SCAN+rVV10": -5.92, "rev-vdW-DF2": -5.3, "optB88-vdW": -5.03, "spread": "0.89 eV (15%)"}, "vibrations": "calculated", "log10_prefactor_per_second_at_250_C": 12.5, "notes_on_the_results": {"doubts": ["One of its bonds parts where no saddle was located, so its saddle is that of another stage.", "Its reaction energy is that of a lower form of the product, to which no way was calculated."]}}, "log10_rate_of_the_fastest_reaction_per_site_per_second": {"r²SCAN+rVV10": [4.2, 4.1, 4.1], "rev-vdW-DF2": [4.2, 4.1, 4.1], "optB88-vdW": [4.2, 4.1, 4.1], "spread": [0.0, 0.0, 0.0]}, "notes_on_the_results": {"doubts": ["The bound molecule has a bond far longer than in the gas (Mo–C, by 22%), so it's only loosely called whole."]}}, "chlorinated HfO₂": {"cell": "1.31 nm², 120 atoms before the gas, 1×1 k-points and 540 eV", "whole_molecule": {"held_by": "no bond or hydrogen bond, going by distances", "shortest_distances_Å": {"its O to the face's Cl": 3.21}, "bader_charge_of_the_bound_molecule_e": -0.02, "binding_energy_eV": {"r²SCAN+rVV10": -0.48, "rev-vdW-DF2": -0.39, "optB88-vdW": -0.58, "HSE06-D3(BJ)": -0.61, "ωB97M-V": -0.54, "spread": "0.22 eV (46%)"}, "vibrations": "calculated", "desorption": {"log10_rate_constant_per_second": {"r²SCAN+rVV10": [12.3, "at once", "at once"], "rev-vdW-DF2": ["at once", "at once", "at once"], "optB88-vdW": [11.1, 12.2, 12.9], "HSE06-D3(BJ)": [10.7, 11.9, 12.6], "ωB97M-V": [11.6, 12.6, "at once"]}}}, "fastest_reaction_by_r²SCAN+rVV10_at_250_C": {"equation": "Mo(CO)₆ → Mo(CO)₅* + CO", "sort": "loss of its CO to the gas", "lengths_at_its_top_Å": {"Mo–C, parting": 3.08, "Mo–Cl, forming": 3.12}, "barrier_eV": {"r²SCAN+rVV10": 1.48, "rev-vdW-DF2": 1.47, "optB88-vdW": 1.42, "HSE06-D3(BJ)": 1.42, "ωB97M-V": 1.38, "spread": "0.10 eV (7%)"}, "top_eV": {"r²SCAN+rVV10": 1.0, "rev-vdW-DF2": 1.08, "optB88-vdW": 0.85, "HSE06-D3(BJ)": 0.8, "ωB97M-V": 0.84, "spread": "0.28 eV (28%)"}, "reaction_energy_with_the_by_product_in_the_gas_eV": {"r²SCAN+rVV10": 0.76, "rev-vdW-DF2": 0.82, "optB88-vdW": 0.62, "HSE06-D3(BJ)": 0.51, "ωB97M-V": 0.54, "spread": "0.31 eV (41%)"}, "desorption_barrier_of_the_by_product_eV": {"r²SCAN+rVV10": 0.16, "rev-vdW-DF2": 0.16, "optB88-vdW": 0.22, "HSE06-D3(BJ)": 0.21, "ωB97M-V": 0.18, "spread": "0.06 eV (38%)"}, "vibrations": "calculated", "log10_prefactor_per_second_at_250_C": 14.0}, "log10_rate_of_the_fastest_reaction_per_site_per_second": {"r²SCAN+rVV10": [-11.6, -9.2, -7.5], "rev-vdW-DF2": [-12.6, -9.9, -8.1], "optB88-vdW": [-9.7, -7.7, -6.2], "HSE06-D3(BJ)": [-9.2, -7.3, -5.9], "ωB97M-V": [-9.7, -7.6, -6.2], "spread": [3.4, 2.6, 2.2]}}}, "co_reactant_on_the_clean_surface": {"Mo(110)": {"cell": "1.12 nm², 64 atoms before the gas, 3×3 k-points and 510 eV", "whole_molecule": {"held_by": "2 bonds between its H and the face's Mo", "shortest_distances_Å": {"its H to the face's Mo": 1.88}, "its_most_stretched_bond": "H–H, by 17%", "bader_charge_of_the_bound_molecule_e": -0.17, "binding_energy_eV": {"r²SCAN+rVV10": -0.5, "rev-vdW-DF2": -0.4, "optB88-vdW": -0.35, "spread": "0.15 eV (30%)"}, "vibrations": "calculated", "desorption": {"log10_prefactor_per_second_at_250_C": 14.5, "log10_rate_constant_per_second": {"r²SCAN+rVV10": [9.2, 10.2, 10.9], "rev-vdW-DF2": [10.3, 11.1, 11.7], "optB88-vdW": [10.9, 11.6, 12.1], "spread": [1.7, 1.4, 1.2]}}}, "fastest_reaction_by_r²SCAN+rVV10_at_250_C": {"equation": "H₂ → H* + H*", "sort": "scission of its H–H bond", "lengths_at_its_top_Å": {"H–H, parting": 1.06}, "bader_charge_of_the_gas's_atoms_at_its_end_e": -0.98, "barrier_eV": {"r²SCAN+rVV10": 0.05, "rev-vdW-DF2": 0.07, "optB88-vdW": 0.08, "spread": "0.03 eV"}, "top_eV": {"r²SCAN+rVV10": -0.45, "rev-vdW-DF2": -0.34, "optB88-vdW": -0.27, "spread": "0.18 eV (40%)"}, "reaction_energy_eV": {"r²SCAN+rVV10": -1.62, "rev-vdW-DF2": -1.41, "optB88-vdW": -1.33, "spread": "0.29 eV (18%)"}, "vibrations": "calculated"}, "log10_rate_of_the_fastest_reaction_per_site_per_second": {"r²SCAN+rVV10": [6.3, 6.2, 6.2], "rev-vdW-DF2": [6.3, 6.2, 6.1], "optB88-vdW": [6.2, 6.2, 6.1], "spread": [0.1, 0.0, 0.1]}}}, "comparison": {"about": "These are calculated steps on ideal slabs, and no forecast of whether or where a film grows, even where the methods agree. A rule that we built on such steps called 22 of 50 published cases of selective deposition rightly (44%), where always saying “no selectivity” gets 25. What follows comes from the same states as the rates above. The precursor's uptake is how often an empty site gains it for at least a second. Where the bound molecule stays that long, every collision is assumed to count, less any that a calculated saddle before that state turns back. Otherwise it's the collisions times the chance of its likeliest reaction that leaves its central atom there. It has a range where a product can fall back or carry that atom off, or where the whole molecule, if it ignored its neighbours, would fill most sites but leaves within a second, as the further step that uses that state up takes a second or no time. Where r²SCAN+rVV10 has a by-product leave within that second, its calculated exit is the further step, and gives no range.", "log10_of_the_precursor's_uptake_on_Mo(110)_over_that_on_chlorinated HfO₂": {"r²SCAN+rVV10": [15.8, 13.3, 11.6], "rev-vdW-DF2": [16.8, 14.1, 12.2], "optB88-vdW": [13.9, 11.8, 10.3], "spread": [2.9, 2.3, 1.9]}, "at_250_C": "By r²SCAN+rVV10, on Mo(110) the precursor binds by 5.4 eV and stays, and is assumed to be taken up at every collision, which is an upper limit, as any barrier on its way in is left out. On Mo(110) its bound state already has a bond far longer than in the gas, and so is partly reacted. On chlorinated HfO₂ the precursor is taken up by reacting (Mo(CO)₆ → Mo(CO)₅* + CO), at about 10^-9 s⁻¹. Its calculated uptake is at least tenfold faster on Mo(110) by all 3 methods."}, "run_times": {"about": "Measured hours of all the calculations that this pair draws on, most of which other records share. A card is a GPU.", "programs": ["dft", "dft", "PET-MAD-S 1.6.0", "simple-dftd3 1.7"], "r²SCAN+rVV10": {"core_hours": 276.03}, "rev-vdW-DF2": {"core_hours": 17.63}, "optB88-vdW": {"core_hours": 17.69}, "HSE06-D3(BJ)": {"core_hours": 35.62}, "ωB97M-V": {"core_hours": 111.02, "card_hours": 0.01}, "searches, and other runs": {"core_hours": 76.35, "card_hours": 0.04}}}